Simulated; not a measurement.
{"formula": "Ni3P", "space_group": "I-4", "property": "the elastic constants, and the bulk, shear and Young's moduli, in a hybrid", "method": {"name": "small strains in a hybrid, starting from the crystal as relaxed in PBE0", "program": "dft", "run_in": "PBE0", "in_general": "The crystal is strained slightly along each independent direction, in the hybrid that relaxed it and its own magnetic order. Each cell's atoms are relaxed on a coarse k-mesh, and r²SCAN's change of stress on a fine one corrects for that, except in a magnetic or correlated insulator, or where a strain nearly closes r²SCAN's gap. The moduli are Hill's means at 0 K. The DFT code relaxes the crystal and each strained cell's atoms, and gives the stresses. Our own scripts combine them and fit the constants.", "caveats": ["Those differ slightly, which adds to the error of any difference between the runs, and can by itself fail a check."]}, "caution": "Some of these results are doubtful; see the notes after them.", "values": {"bulk_modulus_in_GPa": null, "shear_modulus_in_GPa": null, "Young's_modulus_in_GPa": null}, "structure": {"cell": {"a": 8.837, "c": 4.315}, "sites": [["Ni", "8g", 0.0318, 0.1338, 0.23], ["Ni", "8g", 0.0776, 0.6128, 0.0062], ["Ni", "8g", 0.1693, 0.7194, 0.4941], ["P", "8g", 0.0468, 0.2162, 0.73]], "relaxed_in": "PBE0", "starting_structure": "a measured one from the Crystallography Open Database"}, "notes_on_the_results": {"notes": ["There are no reliable elastic constants in PBE0. The stiffness against some strain depends too strongly on the k-mesh. With 45 k-points on the coarse mesh in place of 24, the bulk and shear moduli are 226 and 53.1 GPa.", "A linear fit to the stresses all the same gives, in GPa, C₁₁ = 245, C₁₂ = 250, C₁₃ = 193, C₃₃ = 274, C₄₄ = 76.5, C₆₆ = 80.2, C₁₆ = −12.4 (atoms relaxed under strains of about 2%, x along a and y in the plane of a and b). By those the crystal would be mechanically unstable. These numbers may be far off, and don't count as results."]}, "run_times": {"this_calculation": ["r²SCAN relaxation in a fixed cell for the elastic constants, 5 runs (16 atoms, 13×13×13 k-mesh): from 4.7 min to 54 min (both of those: 5 steps) on 16 vCPUs, summing to 1.8 h.", "PBE0 relaxation in a fixed cell for the elastic constants, 4 runs (16 atoms, 24 k-points): from 6.9 min (7 steps) to 17 min (6 steps) on 16 vCPUs, summing to 40 min.", "r²SCAN single point for the elastic constants, 8 runs (16 atoms): from 7 s (24 k-points) to 14 s (45 k-points) on 4 vCPUs (AMD EPYC), summing to 80 s.", "r²SCAN single point for the elastic constants, 4 runs (16 atoms, 13×13×13 k-mesh): 2.6 to 8.2 min each on 16 vCPUs, summing to 23 min.", "PBE0 single point for the elastic constants, 4 runs (16 atoms, 45 k-points): 1.9 to 3.5 min each on 16 vCPUs, summing to 11 min.", "Together these used 49 vCPU-hours."]}}